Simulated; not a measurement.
{"formula": "NaTl2PuI6", "space_group": "R3", "property": "orbital make-up of the electronic states", "method": {"name": "r²SCAN+U (U = 1 eV on Pu), with Löwdin's projections of the states", "program": "dft", "known_error": "We haven't tested it with a U on an f shell, and without a U another choice of orbitals often changes a share by 10 to 60% of itself, and typically moves a centre by 0.1 eV, or by 0.3 for an early metal's d and 0.7 for a metal's p."}, "notes": ["The DFT code projects the states on free atoms' orbitals, made orthogonal by Löwdin's method, and our own script averages over energy, so counts and shares are approximate.", "A shell's centre is the mean energy of the middle 80% of its filled states, over all its element's atoms, and its marks are the means around their 10% and 90% points. Its count includes its share of the bonds, so a formally empty shell has one too.", "Energies are from the valence-band top, and states are counted down to −12 eV, or −17 for Tl 6s, Tl 6p, Pu 6d and I 5p. A shell may have gaps between its marks, so its centre is a mean and needn't be a level. Weight in a distant band can pull a mark far out, and the centre too.", "The U lowers the filled states of the shell that it acts on and raises the empty ones, so these figures depend on its size.", "In reality the 5f states of Pu are much changed by spin–orbit coupling and by correlation, which are left out, so their figures are only a rough guide.", "The shares of the highest filled and the lowest empty state are means over any states that are degenerate with them. Those within 0.3 eV can differ, since a flatter band nearby can outweigh that state.", "The rest of the states lies in shells that aren't named, such as most elements' outer s, or in no orbital, as between the atoms. Most metals' empty p shells aren't projected on, so their neighbours' counts and shares take in part of that weight.", "The d shell of Pu is wide enough to take in part of the neighbours' states, so its weight in the filled states can be too high.", "These states are calculated without spin–orbit coupling, which would split I 5p and Tl 6p.", "The remaining notes are on the crystal's structure and ground state.", "r²SCAN+U can choose the wrong magnetic order, or give one to a crystal that really has none."], "caution": "The crystal's structure or ground state is in some doubt; see the notes after the results.", "structure": {"cell": {"a": 8.494, "c": 21.479}, "sites": [["Na", "3a", 0, 0, 0], ["Tl", "3a", 0, 0, 0.2046], ["Tl", "3a", 0, 0, 0.7107], ["Pu", "3a", 0, 0, 0.5044], ["I", "9b", 0.0191, 0.6179, 0.2589], ["I", "9b", 0.0658, 0.3329, 0.0919]], "relaxed_in": "r²SCAN+U (U = 1 eV on Pu)", "starting_structure": "a calculated one from the Alexandria database"}, "values": {"filled_shells": {"Tl 6s": {"electrons_per_atom": 2.0, "centre_eV": -3.87, "lower_mark_eV": -4.6, "upper_mark_eV": -0.5}, "Tl 6p": {"electrons_per_atom": 0.8, "centre_eV": null, "lower_mark_eV": null, "upper_mark_eV": -0.9}, "Pu 6d": {"electrons_per_atom": 2.0, "centre_eV": null, "lower_mark_eV": null, "upper_mark_eV": -1.1}, "Pu 5f": {"electrons_per_atom": 5.3, "centre_eV": -0.82, "lower_mark_eV": -1.7, "upper_mark_eV": -0.2}, "I 5p": {"electrons_per_atom": 5.3, "centre_eV": -1.34, "lower_mark_eV": -2.5, "upper_mark_eV": -0.5}}, "shares_within_0.3_eV_of_the_valence_band_top_percent": {"I 5p": 49, "Pu 5f": 42, "Tl 6s": 6, "Pu 6d": 1, "the rest": 1}, "shares_within_0.3_eV_of_the_conduction_band_bottom_percent": {"Pu 5f": 91, "I 5p": 8, "the rest": 1}, "shares_of_the_highest_filled_state_percent": {"I 5p": 77, "Pu 5f": 15, "Tl 6s": 7, "the rest": 1}, "shares_of_the_lowest_empty_state_percent": {"Pu 5f": 93, "I 5p": 5, "the rest": 2}, "other_spins_edge_below_the_valence_band_top_eV": 0.2, "other_spins_edge_above_the_conduction_band_bottom_eV": 1.74, "top_and_bottom_have_opposite_spins": false}, "ground_state": {"method": "r²SCAN+U", "program": "dft", "energy_above_hull_meV_per_atom": 13, "magnetic_order": "ferromagnetic", "kind_of_order_is_decided_in_this_method": false}, "notes_on_the_results": {"notes": ["Part of Tl 6p lies far down, among the s bands, which pull its lower mark down to −11.6 eV, and can pull its centre too, which comes out at −2.92 eV, so neither is given as a value.", "Part of Pu 6d lies far down, among the s bands, which pull its lower mark down to −11.6 eV, and can pull its centre too, which comes out at −3.41 eV, so neither is given as a value.", "The remaining notes are on the crystal's structure and ground state.", "The ground state's moments on plutonium are the spins alone, without the orbital moments that spin–orbit coupling brings. The real moments on plutonium, and their order, may be quite different, or they may vanish.", "The magnetic order is undecided, since the lowest states are too close to rank with confidence. The spins lie 8.5 Å or more apart and hardly couple, so they would be paramagnetic at all but the lowest temperatures.", "The gap depends on the order: in r²SCAN+U and on the same k-points, another state, with opposed spins and no net moment, has a gap that is 0.07 eV wider.", "An order of the f orbitals strains the crystal by up to 0.3% and shifts atoms by up to 0.01 Å, which is averaged out in the structure that is given.", "The electrons with a U may settle in several states, and this is the lowest that a search found in this cell."]}, "run_times": {"this_property": ["r²SCAN+U single point with density of states (10 atoms, 4×4×4 k-mesh, 8×8×8 k-mesh for the density of states, spin-polarised): 5.5 min on 16 vCPUs (Intel Xeon)."]}}